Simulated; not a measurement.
{"formula": "K2NaSbF6", "space_group": "P2_1/c", "property": "relaxed structure and formation energy", "method": {"name": "r²SCAN", "program": "dft", "known_error": "On oxides and halides in our tests, it missed measured formation enthalpies by 0.07 eV per atom and volumes by 1% on average. Its competing phases and elements may have used any of our builds. Put on one zero, their energies agreed within 0.13 meV per atom in nine of ten, but about one magnetic run in fifty ended in another state."}, "notes": ["A learned potential took the relaxation's first steps, and DFT finished it. No distortion of lower symmetry was looked for, except any that an order of spins or orbitals brings, so the crystal may be unstable against one.", "The values with spin–orbit coupling rest on a further run, with no atom moved. All the others leave it out.", "The hull is built from a list of measured and predicted phases of these elements, in the same method. Most of those were relaxed by a learned potential and then loosely by DFT, which in a few left the potential's cell as it was.", "A label such as F1 counts that element's sites, in the structure's order.", "The formation energy is relative to bcc K, bcc Na, rhombohedral Sb and F₂ molecules.", "The gap of a halide in r²SCAN is typically 25 to 35% too narrow, by our tests.", "With spin–orbit coupling a gap in r²SCAN is usually too narrow, so it needn't be nearer the real one than the gap without."], "structure": {"cell": {"a": 6.117, "b": 6.242, "c": 10.578, "beta": 124.84}, "sites": [["K", "4e", 0.2369, 0.0447, 0.7487], ["Na", "2a", 0, 0, 0], ["Sb", "2d", 0.5, 0, 0.5], ["F", "4e", 0.1702, 0.2033, 0.4576], ["F", "4e", 0.2526, 0.7153, 0.4542], ["F", "4e", 0.3377, 0.0284, 0.2543]], "relaxed_in": "r²SCAN", "before_relaxation": {"source": "a calculated one from the Alexandria database", "space_group": "P2_1/c", "cell": {"a": 6.22, "b": 6.348, "c": 10.772, "beta": 124.87}, "sites": [["K", "4e", 0.2381, 0.0432, 0.7488], ["Na", "2a", 0, 0, 0], ["Sb", "2d", 0.5, 0, 0.5], ["F", "4e", 0.173, 0.2004, 0.4584], ["F", "4e", 0.2557, 0.7173, 0.4538], ["F", "4e", 0.3405, 0.0293, 0.2571]]}}, "values": {"formation_energy_eV_per_atom": -2.776, "energy_above_hull_meV_per_atom": 77, "cohesive_energy_eV_per_atom": 3.84, "band_gap_eV": 4.57, "gap_is_direct": false, "least_direct_gap_eV": 4.63, "density_g_per_cm3": 3.38, "volume_Å3_per_atom": 16.58, "magnetic_order": "none", "formation_energy_with_spin_orbit_eV_per_atom": -2.77, "band_gap_with_spin_orbit_eV": 4.44, "least_direct_gap_with_spin_orbit_eV": 4.51, "dimensions_of_bonding": 3, "is_polar": false, "nearest_neighbours_Å": {"Sb–F": 2.2, "Na–F": 2.28, "K–F": 2.66}, "neighbours": {"K": "8 F at 2.66 to 3.09 Å [2 more F at 3.53 to 3.62 Å]", "Na": "6 F (2 at 2.28, 2 at 2.29 and 2 at 2.30 Å) [NaF₆ octahedron]", "Sb": "6 F at 2.20 Å [SbF₆ octahedron]", "F1": "1 Sb at 2.20 Å, 1 Na at 2.29 Å and 3 K (1 at 2.67, 1 at 2.93 and 1 at 3.03 Å)", "F2": "1 Sb at 2.20 Å, 1 Na at 2.30 Å and 3 K (1 at 2.67, 1 at 2.91 and 1 at 3.09 Å)", "F3": "1 Sb at 2.20 Å, 1 Na at 2.28 Å and 2 K at 2.66 and 2.73 Å"}, "shortest_distances_of_other_pairs_Å": {"K–Na": 3.57, "K–Sb": 3.58}, "lowest_mixture_of_other_formulas": [{"formula": "K2SbF5", "space_group": "Cmcm", "share_of_atoms": 0.8, "formation_energy_eV_per_atom": -2.828, "structure_is_from": "the Materials Project"}, {"formula": "NaF", "space_group": "Fm-3m", "share_of_atoms": 0.2, "formation_energy_eV_per_atom": -2.951, "structure_is_from": "the Materials Project"}], "energy_above_that_mixture_meV_per_atom": 77}, "notes_on_the_results": {"notes": ["Through its 6 F, Na shares corners with 6 Sb. Through its 6 F, Sb shares corners with 6 Na. That count leaves out K.", "Another structure of this formula, one from the Materials Project in space group Fm-3m, lies 25 meV per atom above the crystal.", "No moments survive from a start with parallel spins.", "The band gap is indirect, from the zone-boundary point k = (0.5, 0.5, 0) to the zone-boundary point k = (0, 0.5, 0.5). The least direct gap lies at the zone-boundary point k = (0, 0.5, 0.5). Here k is in the reciprocal axes of the conventional cell."]}, "run_times": {"relaxation_and_ground_state": ["The learned potential PET-MAD, first guess at the structure, which DFT may not use (20 atoms): 13 s on 4 vCPUs (Intel Xeon).", "r²SCAN single point, 2 runs (20 atoms): 13 s (24 k-points) and 30 s (36 k-points, spin-polarised) on 4 vCPUs (Intel Xeon).", "r²SCAN single point (20 atoms, 120 k-points): 5 s on 16 vCPUs (AMD EPYC).", "r²SCAN relaxation (20 atoms, 36 k-points, 5 steps): 17 s on 16 vCPUs (Intel Xeon).", "r²SCAN single point with band energies, 2 runs (20 atoms, 36 k-points): 14 s (bands at 50 k-points) and 15 s (bands at 86 k-points) on 16 vCPUs (Intel Xeon).", "r²SCAN+SOC single point with band energies, 2 runs (20 atoms, 24 k-points): 18 s (with a search for the band edges over many further k-points) and 19 s (bands at 13 k-points) on 16 vCPUs.", "Together these used 27 vCPU-minutes."]}}